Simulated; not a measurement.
{"formula": "WO2(SeO3)", "space_group": "Cc", "property": "Seebeck coefficient against doping and temperature", "of": {"carriers": "holes"}, "method": {"name": "Boltzmann equation at a constant relaxation time, on r²SCAN's bands with spin–orbit coupling", "program": "The DFT code and BoltzTraP2 26.3.1", "known_error": "In our only tests with gaps over 1 eV in r²SCAN, on three oxides and TiCoSb, whose gaps reach 2.2 eV, it fell short of all 14 measured coefficients, typically by a third."}, "notes": ["BoltzTraP2 interpolated the bands from 364 k-points that symmetry leaves distinct, and misses further points near the edges by about 1 meV.", "Each mass is that of one parabolic band with as many holes and the same conductivity or Seebeck coefficient.", "The values without an axis are for grains of all orientations side by side. In so low a symmetry the axes are the conductivity's principal ones, which are found anew at each doping and temperature.", "While one sign of carrier conducts, the coefficient depends on how the relaxation time changes with energy, and not on its length. The second set of values has scattering in proportion to the density of states, which in doped crystals missed measurements by more, nearly always falling short, and sometimes had the wrong sign.", "The highest power factor is sought among the dopings of 10¹⁷ to 10²¹ per cm³ that give the coefficient the carriers' own sign, and leave the Fermi level within 0.5 eV of the gap.", "Doping only moves the Fermi level in the static crystal's bands, which is crude at 10²¹ per cm³. Phonon drag and polarons are left out, and whether the crystal can be so doped or so heated isn't calculated.", "The remaining notes are on the crystal's structure and ground state.", "The gap in r²SCAN is typically 20 to 30% too narrow, by our tests."], "structure": {"cell": {"a": 8.623, "b": 6.612, "c": 7.29, "beta": 110}, "sites": [["W", "4a", 0, 0.0064, 0], ["Se", "4a", 0.0294, 0.4428, 0.2886], ["O", "4a", 0.0097, 0.2861, 0.087], ["O", "4a", 0.2076, 0.0254, 0.577], ["O", "4a", 0.229, 0.4341, 0.4119], ["O", "4a", 0.4479, 0.2241, 0.9196], ["O", "4a", 0.4664, 0.4268, 0.2411]], "relaxed_in": "r²SCAN", "starting_structure": "a calculated one from the Alexandria database"}, "values": {"net_doping_per_cm3": [1e+18, 1e+19, 1e+20, 1e+21], "seebeck_coefficient_microvolt_per_K": {"300 K": [665, 467, 270, 92], "600 K": [736, 537, 340, 148], "900 K": [777, 578, 380, 185]}, "seebeck_coefficient_with_scattering_by_density_of_states_microvolt_per_K": {"300 K": [628, 430, 234, 57], "600 K": [698, 499, 302, 110], "900 K": [739, 540, 342, 146]}, "seebeck_coefficient_by_axis_microvolt_per_K": {"best conducting": {"300 K": [666, 468, 271, 93], "600 K": [736, 537, 339, 147], "900 K": [774, 576, 377, 181]}, "second": {"300 K": [655, 456, 259, 75], "600 K": [719, 521, 323, 130], "900 K": [759, 561, 362, 167]}, "third": {"300 K": [739, 541, 346, 162], "600 K": [809, 611, 412, 210], "900 K": [843, 644, 446, 247]}}, "conductivity_over_relaxation_time_1e18_per_ohm_m_s": {"300 K": [0.014, 0.14, 1.4, 11], "600 K": [0.011, 0.1, 1.0, 8.9], "900 K": [0.0078, 0.078, 0.77, 6.8]}, "conductivity_over_relaxation_time_by_axis_1e18_per_ohm_m_s": {"best conducting": {"300 K": [0.023, 0.23, 2.3, 18], "600 K": [0.017, 0.17, 1.7, 14], "900 K": [0.013, 0.13, 1.2, 11]}, "second": {"300 K": [0.018, 0.18, 1.7, 13], "600 K": [0.012, 0.12, 1.2, 9.2], "900 K": [0.0081, 0.081, 0.8, 6.7]}, "third": {"300 K": [0.0019, 0.019, 0.2, 2.7], "600 K": [0.0026, 0.026, 0.27, 2.9], "900 K": [0.0027, 0.027, 0.27, 2.8]}}, "fermi_level_below_the_valence_band_top_eV": {"300 K": [-0.14, -0.08, -0.02, 0.07], "600 K": [-0.34, -0.22, -0.1, 0.04], "900 K": [-0.56, -0.38, -0.2, -0.01]}, "conductivity_mass_in_electron_masses": {"300 K": [2.0, 2.0, 2.0, 2.5], "600 K": [2.7, 2.7, 2.7, 3.2], "900 K": [3.6, 3.6, 3.7, 4.1]}, "seebeck_mass_in_electron_masses": {"300 K": [3.8, 3.8, 3.7, 3.3], "600 K": [3.3, 3.3, 3.2, 3.0], "900 K": [3.0, 3.0, 3.0, 2.8]}, "highest_power_factor_over_relaxation_time_1e10_W_per_m_K2_s": {"300 K": 13, "600 K": 20, "900 K": 23}, "doping_at_that_power_factor_per_cm3": {"300 K": 3e+20, "600 K": 7e+20, "900 K": 1e+21}, "seebeck_coefficient_at_that_power_factor_microvolt_per_K": {"300 K": 172, "600 K": 182, "900 K": 188}, "gap_of_these_bands_eV": 2.75}, "ground_state": {"method": "r²SCAN", "program": "dft", "energy_above_hull_meV_per_atom": 45, "magnetic_order": "none"}, "notes_on_the_results": {"notes": ["The bands have a gap of 2.75 eV, against a gap of 2.78 eV without spin–orbit coupling.", "Within 0.3 eV of their top, the valence bands have maxima at the zone-boundary point k = (0.5, 0.5, 0) (one valley), at the zone-boundary point k = (0, 0, 0.5) (one valley, 0.20 eV lower) and at the zone-boundary point k = (0.5, 0.5, 0) (2 valleys, 0.29 eV lower). Here k is in the reciprocal axes of the conventional cell. Valleys with a barrier of under 15 meV between them count as one."]}, "run_times": {"this_property": ["r²SCAN+SOC single point with band energies, 3 runs (14 atoms, 48 k-points): from 33 s (bands at 56 k-points) to 2.6 min (bands at 288 k-points) on 16 vCPUs (Intel Xeon), summing to 3.8 min.", "BoltzTraP2, band interpolation and Boltzmann transport (14 atoms, 20 bands, 364 irreducible k-points): 6 s on 4 vCPUs (AMD EPYC).", "BoltzTraP2, band interpolation and search for valleys (14 atoms, 20 bands, 364 irreducible k-points): 3 s on 4 vCPUs (AMD EPYC).", "Together these used 62 vCPU-minutes."]}}